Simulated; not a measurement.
{"formula": "MoO(SO4)", "space_group": "P-1", "property": "phonon spectrum", "method": {"name": "harmonic phonons by finite displacements in r²SCAN+U", "program": "The DFT code for the forces and phonopy 4.13 for the interpolation, with our own scripts for the force constants and sums", "known_error": "In our tests of r²SCAN on magnetic insulators, mostly with a U, the highest optical frequency at Γ, without any longitudinal shift, was typically 1% from the measured one and at worst 35% (17 crystals), and the entropy, which lacks the spins' part, up to 22% too low (4)."}, "notes": ["The force constants are from frozen waves at 8 distinct wavevectors, on a superlattice that is at least 10 Å across.", "The LO–TO splitting is from Born charges and ε∞ found by perturbation theory with PBEsol+U, on the crystal as relaxed in PBEsol+U, with a U of 4.38 eV on Mo, so the longitudinal modes and the highest frequency are less sure than the rest.", "The optical frequencies at Γ are without the shift of the longitudinal modes.", "The sums over the modes are given whether or not the crystal survives to each temperature, and leave out anharmonicity, thermal expansion and the spins' part.", "An instability between the calculated wavevectors could be missed, as could a weak one to a uniform strain.", "The Debye temperature is that of a Debye spectrum with the same mean frequency, and can lie far from the usual one, which rests on the sound waves.", "Wavevectors q are in the reciprocal axes of the conventional cell.", "The remaining notes are on the crystal's structure and ground state.", "The gap in r²SCAN+U may be too narrow, but a U on Mo or W can also open a gap in a crystal that is really a metal.", "r²SCAN+U can choose the wrong magnetic order, or give one to a crystal that really has none."], "caution": "Some of these results are doubtful; see the notes after them.", "values": {"has_imaginary_modes": false, "highest_frequency_cm-1": 1269, "optical_frequencies_at_gamma_cm-1": [81, 112, 121, 134, 140, 172, 202, 207, 212, 236, 261, 287, 312, 316, 320, 323, 345, 366, 370, 405, 416, 496, 505, 566, 567, 630, 645, 649, 653, 680, 743, 1034, 1052, 1061, 1082, 1094, 1137, 1145, 1161], "highest_longitudinal_frequency_at_gamma_cm-1": 1256, "frequencies_at_zone_boundary_cm-1": {"q = (1/2, 0, 0)": [50, 54, 82, 101, 124, 125, 134, 153, 175, 190, 206, 232, 246, 255, 279, 291, 306, 321, 341, 351, 368, 384, 407, 418, 502, 506, 567, 569, 623, 648, 650, 656, 684, 743, 1039, 1052, 1070, 1096, 1114, 1132, 1156, 1230], "q = (0, 1/2, 1/2)": [54, 66, 73, 97, 130, 131, 137, 145, 168, 194, 208, 229, 254, 254, 271, 289, 296, 320, 353, 356, 368, 379, 407, 419, 503, 504, 567, 568, 622, 650, 652, 653, 684, 743, 1038, 1053, 1064, 1083, 1099, 1136, 1137, 1269], "q = (0, 1/2, 0)": [61, 92, 99, 120, 124, 142, 146, 158, 177, 181, 227, 237, 248, 250, 280, 283, 285, 331, 345, 362, 363, 365, 408, 418, 501, 502, 563, 570, 639, 641, 654, 655, 767, 772, 1026, 1052, 1063, 1080, 1114, 1121, 1155, 1216], "q = (1/2, 1/2, 1/2)": [66, 101, 120, 122, 128, 131, 136, 143, 160, 188, 203, 215, 237, 256, 291, 307, 312, 317, 322, 340, 362, 372, 397, 421, 504, 506, 558, 574, 634, 645, 648, 661, 682, 743, 1034, 1054, 1067, 1104, 1110, 1142, 1152, 1216], "q = (1/2, 0, 1/2)": [69, 84, 101, 104, 127, 139, 156, 163, 173, 185, 222, 223, 250, 258, 280, 284, 295, 329, 346, 355, 358, 373, 412, 413, 499, 505, 563, 571, 635, 646, 653, 655, 770, 770, 1028, 1054, 1073, 1097, 1132, 1144, 1156, 1156], "q = (0, 0, 1/2)": [72, 81, 96, 112, 114, 121, 134, 143, 158, 172, 226, 243, 251, 254, 269, 288, 306, 338, 344, 365, 368, 372, 409, 415, 500, 500, 566, 567, 638, 640, 650, 653, 771, 778, 1046, 1047, 1062, 1081, 1135, 1142, 1154, 1163], "q = (1/2, 1/2, 0)": [84, 85, 120, 123, 146, 151, 162, 165, 174, 178, 218, 227, 251, 252, 269, 272, 295, 332, 345, 354, 358, 368, 409, 412, 500, 504, 568, 570, 633, 634, 656, 661, 765, 769, 1041, 1050, 1074, 1098, 1107, 1138, 1147, 1200]}, "dispersion_cm-1": {"(ζ, 0, 0)": {"ζ = 0": [0, 0, 0, 81, 112, 122, 134, 140, 174, 207, 212, 214, 236, 262, 290, 312, 319, 323, 344, 345, 369, 405, 413, 417, 496, 512, 566, 568, 630, 645, 649, 653, 680, 743, 1039, 1052, 1071, 1082, 1137, 1145, 1161, 1220], "ζ = 1/4*": [55, 63, 84, 95, 111, 125, 130, 157, 166, 179, 204, 230, 237, 266, 274, 300, 317, 323, 334, 357, 370, 399, 406, 416, 499, 509, 566, 569, 625, 648, 649, 655, 682, 744, 1036, 1054, 1072, 1084, 1134, 1137, 1154, 1226], "ζ = 1/2": [50, 54, 82, 101, 124, 125, 134, 153, 175, 190, 206, 232, 246, 255, 279, 291, 306, 321, 341, 351, 368, 384, 407, 418, 502, 506, 567, 569, 623, 648, 650, 656, 684, 743, 1039, 1052, 1070, 1096, 1114, 1132, 1156, 1230]}, "(0, ζ, 0)": {"ζ = 0": [0, 0, 0, 81, 112, 121, 134, 140, 173, 203, 212, 214, 236, 261, 289, 312, 316, 323, 338, 345, 368, 375, 405, 418, 496, 506, 566, 567, 631, 645, 649, 653, 743, 745, 1034, 1052, 1064, 1082, 1099, 1145, 1161, 1200], "ζ = 1/4*": [50, 63, 89, 101, 114, 121, 135, 146, 173, 194, 213, 231, 244, 252, 281, 290, 321, 328, 334, 350, 369, 373, 408, 416, 499, 504, 565, 568, 630, 647, 648, 657, 755, 759, 1028, 1053, 1065, 1081, 1107, 1134, 1153, 1212], "ζ = 1/2": [61, 92, 99, 120, 124, 142, 146, 158, 177, 181, 227, 237, 248, 250, 280, 283, 285, 331, 345, 362, 363, 365, 408, 418, 501, 502, 563, 570, 639, 641, 654, 655, 767, 772, 1026, 1052, 1063, 1080, 1114, 1121, 1155, 1216]}, "(0, 0, ζ)": {"ζ = 0": [0, 0, 0, 81, 112, 122, 134, 140, 173, 202, 212, 215, 236, 261, 289, 312, 319, 322, 323, 345, 370, 378, 405, 417, 496, 505, 566, 567, 632, 645, 649, 653, 743, 757, 1041, 1052, 1061, 1082, 1131, 1145, 1152, 1161], "ζ = 1/4*": [44, 58, 88, 92, 110, 116, 130, 144, 164, 188, 215, 231, 248, 256, 280, 296, 312, 332, 335, 356, 369, 376, 408, 416, 498, 504, 566, 567, 633, 645, 648, 653, 757, 767, 1042, 1050, 1061, 1082, 1133, 1144, 1153, 1162], "ζ = 1/2": [72, 81, 96, 112, 114, 121, 134, 143, 158, 172, 226, 243, 251, 254, 269, 288, 306, 338, 344, 365, 368, 372, 409, 415, 500, 500, 566, 567, 638, 640, 650, 653, 771, 778, 1046, 1047, 1062, 1081, 1135, 1142, 1154, 1163]}}, "density_of_states": {"bin_width_cm-1": 100, "percent_of_modes": [6, 18, 14, 14, 6, 9, 10, 4, 0, 0, 9, 8, 2]}, "mean_frequency_cm-1": 493, "mean_frequency_by_element_cm-1": {"Mo": 238, "S": 694, "O": 504}, "debye_temperature_of_the_mean_frequency_K": 946, "widest_gap_cm-1": 233, "branch_groups": [{"branches": 24, "range_cm-1": [0, 434], "kinetic_energy_percent": {"O": 69, "Mo": 24}}, {"branches": 2, "range_cm-1": [496, 516], "kinetic_energy_percent": {"O": 99}}, {"branches": 2, "range_cm-1": [557, 574], "kinetic_energy_percent": {"O": 69, "S": 30}}, {"branches": 4, "range_cm-1": [618, 663], "kinetic_energy_percent": {"O": 73, "S": 25}}, {"branches": 2, "range_cm-1": [680, 788], "kinetic_energy_percent": {"O": 89, "Mo": 11}}, {"branches": 8, "range_cm-1": [1021, 1269], "kinetic_energy_percent": {"O": 69, "S": 31}}], "zero_point_energy_meV_per_atom": 91.7, "vibrational_free_energy_meV_per_atom": {"50 K": 92, "100 K": 90, "200 K": 82, "298 K": 68, "600 K": -6, "1000 K": -156}, "vibrational_entropy_J_per_K_mol_atoms": {"50 K": 1.2, "100 K": 4.3, "200 K": 10.9, "298 K": 16.7, "600 K": 30.0, "1000 K": 41.5}, "isochoric_heat_capacity_J_per_K_mol_atoms": {"50 K": 2.6, "100 K": 6.7, "200 K": 12.6, "298 K": 16.2, "600 K": 21.5, "1000 K": 23.5}, "isochoric_specific_heat_at_298_K_J_per_g_K": 0.547, "mean_on_site_force_constant_N_per_m": {"Mo": 451, "S": 1214, "O": 347}, "rms_displacement_along_one_axis_at_298_K_Å": null, "rms_displacement_along_one_axis_at_0_K_Å": null, "rms_displacement_by_axis_at_298_K_Å": null}, "structure": {"cell": {"a": 5.181, "b": 5.268, "c": 7.367, "alpha": 110.07, "beta": 108.97, "gamma": 92.44}, "sites": [["Mo", "1a", 0, 0, 0], ["Mo", "1g", 0, 0.5, 0.5], ["S", "2i", 0.396, 0.1415, 0.7522], ["O", "2i", 0.0645, 0.2954, 0.236], ["O", "2i", 0.2946, 0.1865, 0.9258], ["O", "2i", 0.2767, 0.8687, 0.5865], ["O", "2i", 0.2987, 0.8258, 0.164], ["O", "2i", 0.3351, 0.3565, 0.6688]], "relaxed_in": "r²SCAN+U (U = 2.7 eV on Mo)", "starting_structure": "a calculated one from the Alexandria database"}, "ground_state": {"method": "r²SCAN+U", "program": "dft", "energy_above_hull_meV_per_atom": 0, "magnetic_order": "antiferromagnetic"}, "notes_on_the_results": {"notes": ["No mode is imaginary at the wavevectors that were calculated. Between them the interpolation dips to 26i cm⁻¹ in a few modes, which is probably its own error. Calculated directly at q = (1/6, 1/6, −1/6), where it gave 26i, the lowest mode is 38 cm⁻¹.", "The zone's boundary is listed only where a wave doubles the cell. The softest mode there has 99% of its kinetic energy on O. O moves furthest.", "The displacements are unsettled and may be far off, and the sums at 50 to 200 K are less sure than the rest, since they rest on the longest waves, which the interpolation makes too soft.", "The forces are those of its calculated antiferromagnetic order at 0 K.", "The dispersion's lines are in the reciprocal axes of the conventional cell, and run from Γ up to the wave that doubles the primitive cell. A point with * is interpolated, which is least sure for the lowest branches, and can make a real mode imaginary. At ζ = 0 the longitudinal modes have their shift for that direction. Here the interpolation may well make the lowest modes too soft."]}, "run_times": {"this_property": ["r²SCAN+U single point, 229 runs (spin-polarised): from 14 s (28 atoms, 72 k-points) to 4.0 min (84 atoms, 24 k-points) on 16 vCPUs, summing to 3.4 h.", "PBEsol+U single point, 2 runs (28 atoms, 36 k-points, spin-polarised): 8 s each on 16 vCPUs (AMD EPYC).", "PBEsol+U search for the lowest filling of the orbitals (28 atoms, 8 k-points, spin-polarised, light settings): 22 s on 4 vCPUs (AMD EPYC).", "PBEsol+U relaxation, 2 runs (28 atoms, spin-polarised): 25 s (36 k-points, 11 steps) and 36 s (120 k-points, 5 steps) on 16 vCPUs (AMD EPYC).", "PBEsol+U single point with band energies, 2 runs (28 atoms, 120 k-points, spin-polarised): 29 s (bands at 24 k-points) and 46 s (bands at 125 k-points) on 16 vCPUs (AMD EPYC).", "PBEsol+U DFPT permittivity and Born charges with their ground state (28 atoms, 48 k-points, 5×5×5 k-mesh for the density and further k-points of its own for the field's response, spin-polarised): 8.0 min on 16 vCPUs (Intel Xeon).", "phonopy, phonon spectrum and thermal properties from given force constants (14 atoms): 6 s on 4 vCPUs (AMD EPYC).", "phonopy, phonon density of states from given force constants (14 atoms): 4 s on 4 vCPUs (AMD EPYC).", "phonopy, phonon dispersion from given force constants (14 atoms): 2 s on 4 vCPUs (AMD EPYC).", "Together these used 57 vCPU-hours."]}}